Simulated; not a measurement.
{"formula": "Ag2Ni3F8", "space_group": "C2/m", "property": "effective masses", "method": {"name": "r²SCAN+U without spin–orbit coupling or phonons, as the bare bands' conductivity masses, averaged over each edge's carriers at 300 K", "program": "The DFT code and BoltzTraP2 26.3.1"}, "notes": ["A carrier's mass is the harmonic mean over directions.", "The distance to the next band is the least at one k-point, among the states within 0.1 eV of the edge.", "A density-of-states mass is that of one band with both spins which would hold as many carriers.", "The moments are held in their order, which a real crystal may have lost at 300 K. Another order, even of nearly the same energy, can halve or double a heavy mass.", "These masses can depend strongly on the U, and with the same U two codes differed by a quarter in one of our tests. Real carriers in such a crystal may hop as small polarons, which are left out.", "Coordinates of k are in the reciprocal axes of the conventional cell.", "The remaining notes are on the crystal's structure and ground state.", "In our tests on five chlorides and bromides, the gap in r²SCAN with a U was up to 1.5 eV too narrow. We have tested no fluoride, whose gap may be several eV too narrow.", "r²SCAN+U can choose the wrong magnetic order, or give one to a crystal that really has none."], "caution": "Some of these results are doubtful; see the notes after them.", "structure": {"cell": {"a": 11.56, "b": 6.119, "c": 5.25, "beta": 71.99}, "sites": [["Ag", "4i", 0.2733, 0, 0.1621], ["Ni", "2a", 0, 0, 0], ["Ni", "4h", 0, 0.2567, 0.5], ["F", "4i", 0.0946, 0, 0.5998], ["F", "4i", 0.3985, 0, 0.4399], ["F", "8j", 0.0989, 0.2242, 0.1148]], "relaxed_in": "r²SCAN+U (U = 2.4 eV on Ni)", "starting_structure": "a calculated one from the Alexandria database"}, "values": {"electron_mass_mₑ": 0.53, "electron_masses_by_direction_mₑ": {"at 4° from a": 0.51, "across that direction": 0.55}, "electron_density_of_states_mass_mₑ": 0.34, "effective_density_of_conduction_states_at_300_K_per_cm3": 4.9e+18, "conduction_bottom_at": "Γ", "distance_to_the_next_conduction_band_of_its_spin_eV": 3.94, "distance_to_the_conduction_bottom_of_the_other_spin_eV": 0.11, "hole_mass_mₑ": 14, "hole_masses_by_direction_mₑ": {"at 24° from [10−1]": 8.9, "at 19° from [101]": 18, "along b": 22}, "hole_density_of_states_mass_mₑ": 8.6, "effective_density_of_valence_states_at_300_K_per_cm3": 6.3e+20, "valence_top_at": "zone-boundary point k = (0, 0, 0.5)", "distance_to_the_next_valence_band_of_its_spin_eV": 0.0, "distance_to_the_valence_top_of_the_other_spin_eV": 0.07}, "ground_state": {"method": "r²SCAN+U", "program": "dft", "energy_above_hull_meV_per_atom": 45, "magnetic_order": "ferromagnetic", "kind_of_order_is_decided_in_this_method": false}, "notes_on_the_results": {"notes": ["The remaining notes are on the crystal's structure and ground state.", "The crystal's relaxation moved far from the starting structure.", "The magnetic order is undecided, since the lowest states are too close to rank with confidence.", "The gap depends on the order: in r²SCAN+U and on the same k-points, another state, with opposed spins and no net moment, has a gap that is 0.11 eV wider."], "on_the_method": {"known_error": "We have no test on magnets or on bands as narrow as its holes', whose masses depend strongly on the functional and the U, and whose real carriers often hop as small polarons."}}, "run_times": {"this_property": ["r²SCAN+U single point with band energies, 5 runs (13 atoms, 216 k-points, spin-polarised): from 24 s (bands at 94 k-points) to 35 s (bands at 299 k-points) on 16 vCPUs (AMD EPYC), summing to 2.4 min.", "BoltzTraP2, band interpolation and Boltzmann transport (13 atoms, 13 bands, 490 irreducible k-points): 10 s on 4 vCPUs (AMD EPYC).", "Together these used 39 vCPU-minutes."]}}